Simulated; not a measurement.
{"formula": "Na3Ag3CuCl8", "space_group": "C2/m", "property": "band gap", "method": {"name": "HSE06, without phonons or spin–orbit coupling", "program": "dft", "known_error": "In our tests on 44 magnetic insulators of 3d metals, HSE06 missed the measured gap, mostly an edge of absorption, by 0.7 eV on average, and was usually too wide."}, "notes": ["Whether the gap is direct is judged in the zone of the magnetic cell, which is twice as large as the crystal's primitive cell and folds its bands.", "The remaining notes are on the crystal's structure and ground state.", "r²SCAN binds monovalent Cu in halides too weakly against divalent Cu and the metal, by 0.3 to 0.5 eV for each Cu atom in our tests against measurement. So it makes the real CuCl, CuBr and CuI unstable, and halides with less Cu too stable.", "r²SCAN can choose the wrong magnetic order, or give one to a crystal that really has none."], "values": {"band_gap_eV": 2.01, "gap_type": "indirect, but nearly direct", "least_direct_gap_eV": 2.03, "sizes_of_the_largest_moments_within_atomic_spheres_μB": {"Cu": 0.68}}, "structure": {"cell": {"a": 13.58, "b": 7.826, "c": 7.706, "beta": 123.92}, "sites": [["Na", "2a", 0, 0, 0], ["Na", "4f", 0.25, 0.25, 0.5], ["Ag", "2d", 0, 0.5, 0.5], ["Ag", "4e", 0.25, 0.25, 0], ["Cu", "2b", 0, 0.5, 0], ["Cl", "4i", 0.2432, 0, 0.7527], ["Cl", "4i", 0.2488, 0, 0.2507], ["Cl", "8j", 0.0021, 0.2902, 0.2158]], "relaxed_in": "r²SCAN", "starting_structure": "a calculated one from the Alexandria database"}, "ground_state": {"method": "r²SCAN", "program": "dft", "energy_above_hull_meV_per_atom": 22, "band_gap_eV": 0.43, "magnetic_order": "antiferromagnetic"}, "run_times": {"this_property": ["HSE06 single point with band energies (30 atoms, 12 k-points, bands at 6 k-points, spin-polarised): 96 s on 32 vCPUs (Intel Xeon)."]}}